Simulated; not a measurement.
{"formula": "SrMnO3", "space_group": "C2/m", "property": "orbital make-up of the electronic states", "method": {"name": "r²SCAN+U (U = 1.7 eV on Mn), with Löwdin's projections of the states", "program": "our DFT code", "known_error": "In our tests on eleven compounds of Cr to Ni, VASP's U, which acts on other orbitals than our DFT code's, gave the d states 1 to 9 points more of the valence edge, in one made the lowest empty state another band's, and moved the d states' centre up by up to 0.4 eV and the anion's p down by up to 0.6 in the five where those were compared, while another choice of orbitals often changes a share by 10 to 60% of itself."}, "notes": ["Our DFT code projects the states on free atoms' orbitals, made orthogonal by Löwdin's method, and our own script averages over energy, so counts and shares are approximate.", "A shell's centre is the mean energy of the middle 80% of its filled states, over all its element's atoms, and its marks are the means around their 10% and 90% points. Its count includes its share of the bonds, so a formally empty shell has one too.", "What a shell has below the lowest energy that is counted, as in the 2s bands of N, O and F, is left out, so its count can be short.", "Energies are from the valence-band top, and states are counted down to −12 eV. A shell may have gaps between its marks, so its centre is a mean and needn't be a level. Weight in a distant band can pull a mark far out, and the centre too.", "The U lowers the filled states of the shell that it acts on and raises the empty ones, so these figures depend on its size.", "The shares of the highest filled and the lowest empty state are means over any states that are degenerate with them. Those within 0.3 eV can differ, since a flatter band nearby can outweigh that state.", "The rest of the states lies in shells that aren't named, such as most elements' outer s, or in no orbital, as between the atoms. Most metals' empty p shells aren't projected on, so their neighbours' counts and shares take in part of that weight.", "The empty d shell of Sr is projected on for the shares, and not for the counts.", "The d shell of Sr is wide enough to take in part of the neighbours' states, so its weight in the filled states can be too high.", "The remaining notes are on the crystal's structure and ground state.", "In our tests on oxides, the gap in r²SCAN with a U missed measured ones by 0.5 eV on average, and was about as often too wide as too narrow.", "r²SCAN+U can choose the wrong magnetic order, or give one to a crystal that really has none."], "structure": {"cell": {"a": 9.588, "b": 5.455, "c": 4.857, "beta": 99.94}, "sites": [["Sr", "4i", 0.3324, 0, 0.2635], ["Mn", "2a", 0, 0, 0], ["Mn", "2c", 0, 0, 0.5], ["O", "4i", 0.1545, 0, 0.806], ["O", "8j", 0.0775, 0.2311, 0.2795]], "relaxed_in": "r²SCAN+U (U = 1.7 eV on Mn)", "starting_structure": "a calculated one from the Alexandria database"}, "values": {"filled_shells": {"Mn 3d": {"electrons_per_atom": 4.8, "centre_eV": -3.51, "lower_mark_eV": -5.3, "upper_mark_eV": -0.9}, "O 2p": {"electrons_per_atom": 5.0, "centre_eV": -2.14, "lower_mark_eV": -4.4, "upper_mark_eV": -0.4}}, "shares_within_0.3_eV_of_the_valence_band_top_percent": {"O 2p": 93, "Mn 3d": 4, "Sr 4d": 2, "the rest": 1}, "shares_within_0.3_eV_of_the_conduction_band_bottom_percent": {"Mn 3d": 61, "O 2p": 31, "Sr 4d": 4, "the rest": 4}, "shares_of_the_highest_filled_state_percent": {"O 2p": 97, "Sr 4d": 2, "Mn 3d": 1, "the rest": 1}, "shares_of_the_lowest_empty_state_percent": {"Mn 3d": 63, "O 2p": 26, "Sr 4d": 8, "the rest": 3}}, "ground_state": {"method": "r²SCAN+U", "program": "our DFT code", "energy_above_hull_meV_per_atom": 44, "magnetic_order": "antiferromagnetic"}, "notes_on_the_results": {"notes": ["The remaining notes are on the crystal's structure and ground state.", "The crystal lies 44 meV per atom above another structure of this formula, one from the Materials Project in space group C222_1."]}, "run_times": {"this_property": ["Our DFT code, r²SCAN+U single point with density of states, 2 runs (20 atoms, 90 k-points, 720-point k-mesh for the density of states, spin-polarised): 3.2 to 3.8 min each on 16 vCPUs (Intel Xeon).", "Of these, the runs added for the analysis of the shells (methods run: r²SCAN+U) used 60 vCPU-minutes.", "Of these, the runs added for the analysis of the band edges (methods run: r²SCAN+U) used 51 vCPU-minutes.", "A calculation may also rest on runs that weren't added for it."]}}